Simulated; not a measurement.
{"formula": "AgBi2PdO6", "space_group": "R3", "property": "relaxed structure and formation energy", "method": {"name": "r²SCAN", "program": "dft", "known_error": "On oxides and halides in our tests, it missed measured formation enthalpies by 0.07 eV per atom and volumes by 1% on average. Its competing phases and elements may have used any of our builds. Put on one zero, their energies agreed within 0.13 meV per atom in nine of ten, but about one magnetic run in fifty ended in another state."}, "notes": ["The values with spin–orbit coupling rest on a further run, with no atom moved and the spins started along c. All the others leave it out. In our tests on four compounds of Pb, formation energies lay 0.12 eV per atom below measured enthalpies on average without the coupling, and 0.03 below with it.", "The hull is built from a list of measured and predicted phases of these elements, in the same method. Most of those were relaxed by a learned potential and then loosely by DFT, which in a few left the potential's cell as it was.", "In our tests the cohesive energies of 22 transition metals missed by 0.4 eV per atom on average, and a compound carries its elements' errors in proportion.", "Without spin–orbit coupling, which lowers free atoms of Tl, Pb, Bi and Po, the cohesive energy is too high.", "A label such as Bi1 counts that element's sites, in the structure's order.", "Our list of phases has no other structure of this formula, so none was compared.", "Without a U, r²SCAN can turn an insulating oxide or halide with moments into a metal.", "r²SCAN can give a metal moments that are too large, or that the real one lacks, and can choose the wrong order."], "caution": "Some of these results are doubtful; see the notes after them.", "values": {"formation_energy_eV_per_atom": -0.772, "energy_above_hull_meV_per_atom": 85, "cohesive_energy_eV_per_atom": 3.63, "band_gap_eV": 0.0, "states_at_fermi_level_per_eV_per_atom": 0.2, "unenhanced_sommerfeld_coefficient_mJ_per_K2_per_mol_of_atoms": 0.46, "density_g_per_cm3": 8.64, "volume_Å3_per_atom": 14.0, "magnetic_order": "ferromagnetic", "kind_of_order_is_decided_in_this_method": false, "net_moment_μB_per_formula_unit": 0.95, "formation_energy_with_spin_orbit_eV_per_atom": -0.679, "band_gap_with_spin_orbit_eV": 0.0, "states_at_fermi_level_with_spin_orbit_per_eV_per_atom": 0.21, "dimensions_of_bonding": 3, "is_polar": true, "nearest_neighbours_Å": {"Pd–O": 2.0, "Ag–O": 2.25, "Bi–O": 2.31}, "neighbours": {"Ag": "6 O (3 at 2.25 and 3 at 2.48 Å) [AgO₆ octahedron, uneven bonds, angles 77 to 105°]", "Bi1": "6 O (3 at 2.31 and 3 at 2.32 Å)", "Bi2": "6 O (3 at 2.36 and 3 at 2.40 Å) [BiO₆ octahedron, angles 68 to 109°]", "Pd": "6 O (3 at 2.00 and 3 at 2.04 Å) [PdO₆ octahedron, angles 85 to 96°]", "O1": "1 Pd at 2.04 Å, 2 Bi at 2.31 and 2.36 Å and 1 Ag at 2.48 Å", "O2": "1 Pd at 2.00 Å, 1 Ag at 2.25 Å and 2 Bi at 2.32 and 2.40 Å"}, "shortest_distances_of_other_pairs_Å": {"Bi–Pd": 3.09, "Ag–Bi": 3.19, "Ag–Pd": 3.95}, "lowest_mixture_of_other_formulas": [{"formula": "Bi3Pd3O11", "space_group": "Pn-3", "share_of_atoms": 0.567, "formation_energy_eV_per_atom": -0.884, "structure_is_by_analogy": true}, {"formula": "Ag2BiO3", "space_group": "Pnn2", "share_of_atoms": 0.191, "formation_energy_eV_per_atom": -0.641, "structure_is_from": "the Materials Project"}, {"formula": "Bi4O7", "space_group": "P-1", "share_of_atoms": 0.175, "formation_energy_eV_per_atom": -1.197, "structure_is_from": "the Materials Project"}, {"formula": "Ag25Bi3O18", "space_group": "P-3", "share_of_atoms": 0.067, "formation_energy_eV_per_atom": -0.352, "structure_is_from": "the Materials Project"}], "energy_above_that_mixture_meV_per_atom": 85}, "structure": {"cell": {"a": 5.717, "c": 14.835}, "sites": [["Ag", "3a", 0, 0, 0], ["Bi", "3a", 0, 0, 0.2147], ["Bi", "3a", 0, 0, 0.7289], ["Pd", "3a", 0, 0, 0.5206], ["O", "9b", 0.0567, 0.3368, 0.1165], ["O", "9b", 0.056, 0.6545, 0.272]], "relaxed_in": "r²SCAN", "before_relaxation": {"source": "a calculated one from the Alexandria database", "space_group": "R3", "cell": {"a": 5.754, "c": 15.431}, "sites": [["Ag", "3a", 0, 0, 0], ["Bi", "3a", 0, 0, 0.2134], ["Bi", "3a", 0, 0, 0.7295], ["Pd", "3a", 0, 0, 0.5272], ["O", "9b", 0.0437, 0.3441, 0.124], ["O", "9b", 0.0616, 0.6729, 0.2782]]}}, "notes_on_the_results": {"notes": ["DFT reaches this structure both by itself and after a learned potential has taken the relaxation's first steps. No distortion of lower symmetry was looked for, except any that an order of spins or orbitals brings, so the crystal may be unstable against one.", "The states at the Fermi level are averaged over about 0.1 eV. Its bands overlap so little that this average may be what gives it most of them, so they and the Sommerfeld coefficient are only rough.", "Through its 6 O, Ag shares a face with 1 Bi, edges with 3 Bi, and corners with 3 Bi and 6 Pd. Through its 6 O, Bi1 shares a face with 1 Ag, edges with 3 Pd, and corners with 3 Ag and 6 Bi (Bi–O–Bi 118 to 129°). Through its 6 O, Bi2 shares a face with 1 Pd, edges with 3 Ag, and corners with 6 Bi (Bi–O–Bi 118 to 129°) and 3 Pd. Through its 6 O, Pd shares a face with 1 Bi, edges with 3 Bi, and corners with 6 Ag and 3 Bi.", "The formation energy is relative to fcc Ag, rhombohedral Bi, fcc Pd (ferromagnetic in r²SCAN, unlike the real metal; the moments lower that metal by about 10 meV per Pd atom) and O₂ molecules.", "The magnetic order is undecided, since a rougher run with opposed spins, which are slight within the atomic spheres, ended near or below parallel spins and wasn't followed up.", "It has no gap, as the valence and conduction bands overlap, by at least 0.07 eV.", "With spin–orbit coupling it has no gap, as the valence and conduction bands, of both spins together, overlap by at least 0.07 eV. Without it there is none, as they overlap by at least 0.07 eV. The two overlaps come from different k-points, so a change in them needn't all be the coupling's."]}, "run_times": {"relaxation_and_ground_state": ["The learned potential PET-MAD, first guess at the structure, which DFT may not use (10 atoms): 14 s on 4 vCPUs (AMD EPYC).", "r²SCAN single point, 8 runs: from 8 s (10 atoms, 5×5×5 k-mesh, light settings) to 17 s (20 atoms, 64 k-points, spin-polarised, light settings) on 4 vCPUs (AMD EPYC), summing to 1.7 min.", "r²SCAN single point, 4 runs: from 10 s (10 atoms, 9×9×9 k-mesh) to 25 s (10 atoms, 9×9×9 k-mesh, spin-polarised) on 16 vCPUs, summing to 65 s.", "r²SCAN relaxation, 5 runs (10 atoms): from 11 s (320 k-points, 5 steps) to 24 s (7×7×7 k-mesh, spin-polarised, 8 steps) on 16 vCPUs, summing to 91 s.", "r²SCAN single point with band energies, 4 runs (10 atoms, 9×9×9 k-mesh, spin-polarised): from 18 s (bands at 14 k-points) to 39 s (bands at 490 k-points) on 16 vCPUs (AMD EPYC), summing to 2.1 min.", "r²SCAN single point with density of states (10 atoms, 5×5×5 k-mesh, 10×10×10 k-mesh for the density of states, spin-polarised): 42 s on 16 vCPUs (Intel Xeon).", "r²SCAN+SOC single point with density of states (10 atoms, 5×5×5 k-mesh, 10×10×10 k-mesh for the density of states): 38 s on 16 vCPUs (AMD EPYC).", "r²SCAN+SOC single point with band energies (10 atoms, 5×5×5 k-mesh, bands at 15 k-points): 15 s on 16 vCPUs (Intel Xeon).", "Together these used 1.8 vCPU-hours."]}}